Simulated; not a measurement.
{"formula": "NaLiPdF5", "space_group": "C2/c", "property": "magnetic ground state among collinear orders", "method": {"name": "r²SCAN", "program": "dft", "known_error": "On insulators without a U in our tests, it told rightly whether a magnet has a net moment or is an antiferromagnet in 124 of 135, missed measured ordered moments by 0.4 μB on average, and gave an order to 9 of 22 that really have none. Its competing phases and elements may have used any of our builds. Put on one zero, their energies agreed within 0.13 meV per atom in nine of ten, but about one magnetic run in fifty ended in another state."}, "notes": ["The moments are spins alone, and a site's is that within a sphere whose radius is about 0.4 of its atom's shortest bond."], "caution": "Some of these results are doubtful; see the notes after them.", "values": {"magnetic_order": "antiferromagnetic", "kind_of_order_is_decided_in_this_method": true, "net_moment_μB_per_formula_unit": 0.0, "site_moments_μB": {"Pd": [0.53, -0.53]}, "list_of_orders": [{"order": "the ground state's order (spins opposed in all of the Pd–Pd pairs at 3.96 Å and all at 5.60 Å)", "energy_meV_per_magnetic_atom": -120}, {"order": "spins opposed in all of the Pd–Pd pairs at 3.96 Å and half at 5.60 Å", "energy_meV_per_magnetic_atom": -120}, {"order": "spins opposed in all of the Pd–Pd pairs at 3.96 Å and none at 5.60 Å", "energy_meV_per_magnetic_atom": -119}, {"order": "spins opposed in none of the Pd–Pd pairs at 3.96 Å and all at 5.60 Å", "energy_meV_per_magnetic_atom": -0.8}, {"order": "parallel spins", "energy_meV_per_magnetic_atom": 0}]}, "structure": {"cell": {"a": 6.685, "b": 8.991, "c": 7.776, "beta": 114.07}, "sites": [["Na", "4e", 0, 0.0903, 0.25], ["Li", "4e", 0, 0.4447, 0.25], ["Pd", "4c", 0.25, 0.25, 0], ["F", "4e", 0, 0.8395, 0.25], ["F", "8f", 0.0182, 0.3075, 0.0788], ["F", "8f", 0.2528, 0.0562, 0.1195]], "relaxed_in": "r²SCAN", "starting_structure": "a calculated one from the Alexandria database"}, "ground_state": {"method": "r²SCAN", "program": "dft", "energy_above_hull_meV_per_atom": 28}, "notes_on_the_results": {"notes": ["By their coarse meshes of k-points, the list's energies can be several meV off.", "Spins are opposed in all of the Pd–Pd pairs at 3.96 Å and in all at 5.60 Å. The spins form alternating (100) layers, 3.1 Å apart.", "This is the lowest state found from 18 collinear starts. The list's distances and energies, per Pd, are from rougher runs with fewer k-points, on one structure close to the final one. With the two compared states relaxed and with the full k-points, this state lies 80 meV per Pd below parallel spins. The list leaves out further states, from −0.4 up.", "Parallel spins gain 31 meV per Pd over the state without moments, to which they first led, when they are relaxed from the opposed order's symmetrised structure, with the net moment held at 2 μB in the primitive cell. That shifts atoms by up to 0.35 Å, and the gain includes any tilts or other moves that come with it. The comparison of the orders is with that state.", "Without a U, the gap in r²SCAN of a compound with moments on an open d shell can be several times too narrow."]}}